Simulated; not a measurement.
{"formula": "BaLaZn2", "space_group": "P4/mmm", "property": "magnetic moments under pressure", "method": {"name": "r²SCAN, from cells of slightly less and more volume with the shape and atoms relaxed, at 0 K", "program": "dft", "known_error": "In our tests of r²SCAN on three strongly magnetic metals, the net moment's fall with pressure was within 12% of the measured one in two of them, but three times too small in YFe₂, and in 29 crystals whose d ln m/d ln V was 1 or more, another meta-GGA found no magnetic order in half, and typically differed by a factor of two in the rest."}, "caution": "The crystal's structure or ground state is in some doubt; see the notes after the results.", "structure": {"cell": {"a": 3.914, "c": 7.803}, "sites": [["Ba", "1a", 0, 0, 0], ["La", "1b", 0, 0, 0.5], ["Zn", "2h", 0.5, 0.5, 0.2936]], "relaxed_in": "r²SCAN", "starting_structure": "a calculated one from the Alexandria database"}, "values": {"log_moment_slope_with_log_volume": 0.62, "hydrostatic_bulk_modulus_GPa": 34.1}, "ground_state": {"method": "r²SCAN", "program": "dft", "energy_above_hull_meV_per_atom": 50, "magnetic_order": "ferromagnetic", "kind_of_order_is_decided_in_this_method": false}, "notes_on_the_results": {"notes": ["With 2% less and more volume (steps of 0.02 in ln V), and the shape and atoms relaxed, in the same magnetic order, the pressure changes by +0.71 and −0.66 GPa, which is a bulk modulus of 34.1 GPa. Each 1% of volume changes a by 0.34% and c by 0.32%.", "The integral of the spin density's size, which is 0.09 μB per atom, changes by −1.21% when squeezed and by +1.26% when stretched, so d ln m/d ln V is 0.62. The net moment changes by −0.002 and +0.002 μB per formula unit.", "The remaining notes are on the crystal's structure and ground state.", "The magnetic order is undecided, since a rougher run with opposed spins, which are slight within the atomic spheres, ended near or below parallel spins and wasn't followed up. DFT often gives a metal weak moments that the real one lacks, so this one's may not be real."]}, "run_times": {"this_property": ["r²SCAN relaxation in a fixed cell, 5 runs (4 atoms, 1,728 k-points, spin-polarised): from 14 s to 25 s (both of those: 3 steps) on 16 vCPUs (AMD EPYC), summing to 86 s."]}}